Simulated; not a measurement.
{"formula": "TaFe2", "space_group": "P6_3/mmc", "property": "a calculation that gave no result", "of": "relaxed structure and ground state", "method": {"name": "r²SCAN-L", "program": "VASP 6.6.1", "in_general": "The crystal is relaxed with density functional theory in VASP, a plane-wave PAW code, using r²SCAN-L, a meta-GGA functional that takes the density's Laplacian in place of the orbitals' kinetic energy, with spin. DFT starts from a learned potential's guess (PET-MAD or PET-OMat) where that lies near the starting structure, and from the starting structure too where the guess goes far. A few collinear magnetic orders are tried wherever a moment survives, and the relaxation keeps the starting symmetry unless such an order lowers it. All this is at 0 K, for perfectly ordered crystals, without zero-point energy, spin–orbit coupling, a Hubbard U or long-range dispersion forces. VASP gives the energies, forces and stresses, and our own optimiser moves the atoms and the cell, with the stress corrected for the finite cutoff. With moments it converges badly in VASP at these settings. In our tests on 16 small magnets a tenth of its runs failed, and only four crystals had a result after four or more hours on 16 CPUs. Four elements that it doesn't take here converged in it to energies that seem too low by over 0.1 eV per atom, and a compound could do the same."}, "notes": ["Its times may leave out other runs that it had begun."], "structure": {"relaxed_in": null, "starting_structure": "a calculated one from the Materials Project", "before_relaxation": {"space_group": "P6_3/mmc", "cell": {"a": 4.865, "c": 7.906}, "sites": [["Ta", "4f", "1/3", "2/3", 0.0577], ["Fe", "2a", 0, 0, 0], ["Fe", "6h", 0.8307, 0.6614, 0.25]]}}, "notes_on_the_results": {"notes": ["The electrons did not reach self-consistency."]}, "run_times": {"this_calculation": ["VASP, r²SCAN-L single point (12 atoms, 48 k-points, spin-polarised, light settings): 21 min on 4 vCPUs (AMD EPYC).", "The learned potential PET-OMat, finite-difference Hessian to precondition DFT's relaxation (12 atoms): 10 s on 4 vCPUs (AMD EPYC).", "VASP, r²SCAN-L relaxation, with its SCF unconverged, 2 runs (12 atoms, 196 k-points, spin-polarised): 93 min to 3.7 h each on 16 vCPUs (AMD EPYC).", "VASP, check of an input that wasn't run, unfinished: 2 s on 16 vCPUs (AMD EPYC).", "Together these used 85 vCPU-hours."]}}